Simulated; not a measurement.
{"formula": "Sc3Br7Cl", "space_group": "Cm", "property": "electric field gradients and quadrupole couplings", "method": {"name": "r²SCAN+rVV10", "program": "dft", "known_error": "In our tests on 74 crystals, none a known magnet or with a U, 83 quadrupole couplings lay typically 10% from the measured ones, but small ones can be far off, and in four salts with nearly degenerate d orbitals Fe's Mössbauer splittings were mostly 1.6 to 3 times too large."}, "notes": ["The gradients are for atoms at rest. Vzz is the tensor's principal value of largest size. A coupling is the size of eQVzz/h, for the isotope's tabulated quadrupole moment Q (Stone, IAEA, INDC(NDS)-0833, 2021). A site's number counts its element's sites in the structure's order.", "The gradients are those of the magnetic state, whose order, uneven filling of the orbitals or slight distortion can give a site a gradient or an asymmetry that the structure's symmetry forbids. Where it makes a site's atoms differ, the largest is given. An NQR line leaves out the hyperfine field of that order, which would split it.", "The remaining notes are on the crystal's structure and ground state.", "Without a U, r²SCAN+rVV10 can turn an insulating oxide or halide with moments into a metal.", "r²SCAN+rVV10 can give a metal moments that are too large, or that the real one lacks, and can choose the wrong order."], "caution": "The crystal's structure or ground state is in some doubt; see the notes after the results.", "values": {"sites": {"Sc1": {"Vzz_1e21_V_per_m2": 1.85, "asymmetry": 0.26, "isotope": "45Sc", "quadrupole_coupling_size_MHz": 9.86, "highest_NQR_line_MHz": 2.1}, "Sc2": {"Vzz_1e21_V_per_m2": 2.04, "asymmetry": 0.24, "isotope": "45Sc", "quadrupole_coupling_size_MHz": 10.9, "highest_NQR_line_MHz": 2.32}, "Br1": {"Vzz_1e21_V_per_m2": -15.6, "asymmetry": 0.13, "isotope": "79Br", "quadrupole_coupling_size_MHz": 116, "highest_NQR_line_MHz": 58.3}, "Br2": {"Vzz_1e21_V_per_m2": -15.9, "asymmetry": 0.18, "isotope": "79Br", "quadrupole_coupling_size_MHz": 119, "highest_NQR_line_MHz": 59.8}, "Br3": {"Vzz_1e21_V_per_m2": 0.32, "asymmetry": 0.67, "isotope": "79Br", "quadrupole_coupling_size_MHz": 2.39, "highest_NQR_line_MHz": 1.28}, "Br4": {"Vzz_1e21_V_per_m2": -15.7, "asymmetry": 0.07, "isotope": "79Br", "quadrupole_coupling_size_MHz": 117, "highest_NQR_line_MHz": 58.8}, "Br5": {"Vzz_1e21_V_per_m2": -16.2, "asymmetry": 0.13, "isotope": "79Br", "quadrupole_coupling_size_MHz": 121, "highest_NQR_line_MHz": 60.7}, "Cl": {"Vzz_1e21_V_per_m2": -1.29, "asymmetry": 0.06, "Vzz_axis": "at 55° to its shortest bond (to Sc)", "isotope": "35Cl", "quadrupole_coupling_size_MHz": 2.54, "highest_NQR_line_MHz": 1.27}}}, "structure": {"cell": {"a": 13.114, "b": 7.582, "c": 9.049, "beta": 136.52}, "sites": [["Sc", "2a", 0, 0, 0], ["Sc", "4b", 0.2471, 0.2482, -0.0017], ["Br", "2a", 0.4504, 0, 0.2404], ["Br", "2a", 0.5462, 0, 0.7574], ["Br", "2a", 0.9604, 0, 0.257], ["Br", "4b", 0.206, 0.2466, 0.2448], ["Br", "4b", 0.292, 0.2544, 0.7556], ["Cl", "2a", 0.0497, 0, 0.7695]], "relaxed_in": "r²SCAN+rVV10", "starting_structure": "a calculated one from the Alexandria database"}, "ground_state": {"method": "r²SCAN+rVV10", "program": "dft", "energy_above_hull_meV_per_atom": 19, "magnetic_order": "ferromagnetic", "kind_of_order_is_decided_in_this_method": false}, "notes_on_the_results": {"notes": ["By Löwdin's projections, Cl's p orbital along the axis of Vzz holds 1.83 electrons, and the two across it 1.80 each on average. These counts move charge from anions to cations, so they compare only between sites with like neighbours, and to about 0.03 electron. In our tests an imbalance of under 0.2 electron followed the gradient poorly.", "At Sc1, Sc2, Br1, Br2, Br3, Br4 and Br5, a coarser mesh of k-points may change the gradient by up to a quarter, or by 0.04 × 10²¹ V/m² where it is small.", "The remaining notes are on the crystal's structure and ground state.", "The magnetic order is undecided, since the lowest states are too close to rank with confidence.", "The ground state's Fermi level lies about 0.2 eV above a gap of about 2.6 eV, with 1 electron between them for every 11 atoms."]}, "run_times": {"this_property": ["r²SCAN+rVV10 single point with electric field gradients, 2 runs (11 atoms, spin-polarised): 96 s (288 k-points) and 2.4 min (648 k-points) on 16 vCPUs (Intel Xeon).", "r²SCAN+rVV10 single point (11 atoms, 288 k-points, spin-polarised): 1.9 min on 16 vCPUs (Intel Xeon).", "Together these used 94 vCPU-minutes."]}}